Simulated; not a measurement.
{"film": "amorphous Ga–Zn oxide (Ga:Zn = 1:1)", "defect": "one added H", "method": "Plane-wave PAW DFT in VASP 6.6.1, with the potentials In_d, Ga_d_GW, Zn, O and H, at 450 eV, in a periodic amorphous cell of about 72 metal atoms, made self-consistent at the one k-point (¼, ¼, ¼). Each run begins with a rough one in PBEsol, which in a charged cell gives a BRMIX warning, as it starts from neutral atoms. Every run is a single point at a structure that r²SCAN relaxed in our DFT code, in a cell that a learned potential had quenched. A defect's structure is a minimum from a search about one site. It needn't be the lowest there, nor its charge the stable one. The cell has one defect for about 100 O, and a uniform background cancels any charge. Its O are matched to the perfect film's by the least movement, which also names any vacant site, and a distance from the defect is from the nearest of that site and its H. r²SCAN and LAK are meta-GGAs, and HSE06 is a screened hybrid. A quadrupole coupling, as NMR sees it, is C_Q = eQV_zz/h, where V_zz is the largest principal value in size of the electric field gradient at the nucleus, with the atoms at rest and no spin. η is that tensor's asymmetry, from 0 to 1, and near 1 the sign of C_Q means little. Q is 2.85783 for ²H, −25.58 for ¹⁷O, 772 for ¹¹⁵In, 107 for ⁷¹Ga and 122 for ⁶⁷Zn, in mb (Pyykkö, Mol. Phys. 116, 1328, 2018), the last good to 8%. The cores are frozen, so their polarisation is left out. The atoms described are any H, any hydroxyl's O, the nearest metal to any H on metal and, where electrons are trapped, the nearby metal or pair of metals whose spheres gain most s electrons in r²SCAN. Beside an H, those must also match the metals that hold the electrons in our DFT code. If that leaves no O or no metal, the most changed one is added, which is that within 4 Å whose 1s level the defect moves most, up or down. In, Ga and Zn count as bonded to O within 2.65, 2.35 and 2.5 Å, and to H within 2.45, 2.2 and 2.25, and H to O within 1.3.", "film's_making": "The film is modelled by 8 cubic, periodic and stoichiometric cells of 162 atoms, with no surface and no hydrogen of their own. A learned potential cooled each from a melt, at 10 K/ps from 1,900 to 700 K, at no pressure. r²SCAN relaxed the cells to zero pressure, though a cube keeps a shear stress of about 1 GPa, and aged them: it put a vacancy (neutral, and +2) or a proton at each O, or a hydride beside each metal atom, relaxed, undid that and relaxed again, and kept any form that was over 0.04 eV lower with no O–O or metal–metal bond. A wider search can still find lower ones. A sputtered or ALD film isn't made so, and its structure may differ.", "known_errors": "Against PySCF's r²SCAN with all electrons in 11 small molecules, the gradients at In, Ga and Zn were on average 10 to 12% too small with the usual potentials, and 2 to 4% with semicore ones, which free the next s and p shells. With either they were about 4% too small at O, and 3% too large at H. In four cells of amorphous InGaZnO₄, semicore potentials raised In's by 10%, Ga's by 9% and Zn's by 4%. No value here is corrected for that. In five defects' cells with the usual potentials, a cutoff of 600 eV or four k-points moved an element's in r²SCAN by under 1% on average. No larger cell was tried, and no second code has repeated a film.", "lab_check": "Against seven measured couplings of Zn, Ga and O in crystalline oxides and hydroxides, r²SCAN's median miss was 20%, which misses our bar of 15%, LAK's 20% and HSE06's 18%. r²SCAN's were 20 to 26% too small at three Ga, 43% at the one Zn, and up to 17% too large at three O. With semicore potentials, which we tried afterwards, its median miss was 18%. We found none at In or H, or in a film.", "series": "Quadrupole couplings: added H atoms in amorphous Ga–Zn oxide (Ga:Zn = 1:1)", "cell": {"name": "cell 3, site 89", "atoms_with_no_defect": "Ga36 Zn36 O90", "side_Å": 12.71, "film's_density_g/cm³": 5.17}, "charge": "−1", "hydrogen_is": "a hydroxyl", "atoms_within_4_Å_of_the_defect_or_described_below,_by_their_numbers_in_this_cell,_xyz_in_Å": "H 162: 0.00 0.00 0.00; O 120: 0.97 -0.19 -0.29; O 109: -1.39 0.50 0.41; Zn 70: 1.37 1.73 0.15; Zn 58: -1.64 -1.42 0.67; Zn 65: 0.60 -0.10 -2.30; Zn 60: 1.62 -1.84 0.60; Zn 67: -1.07 1.76 1.92; O 102: 0.79 2.15 1.91; O 114: 0.64 2.72 -1.44; Zn 64: -3.00 0.79 -0.60; O 89: 0.11 -3.15 0.27; O 74: -0.97 0.88 -2.97; O 96: -1.17 -1.62 2.56; O 73: -0.06 -1.92 -2.70; Ga 12: -1.03 2.48 -2.14; Zn 36: 0.18 -3.48 -1.66; O 121: 1.92 -2.36 2.47; O 87: 3.07 2.47 -0.40; O 113: -2.58 2.77 -1.27; Ga 16: -2.58 -3.08 -0.68", "about_this_form": ["Its H is bonded as at charge +1, and metals nearby trap the two further electrons. Except in Ga-rich films with no In, such forms nearly always lie over their site's form at +1 in HSE06, even with the Fermi level at the conduction edge.", "The film doesn't go back once this defect is undone, so its changes include a lasting rearrangement."], "nuclei": [{"nucleus": "²H of atom 162", "is": "a hydroxyl's H", "neighbours_(and_how_many_O_each_metal_has)": "nearest O at 1.028 and 1.54 Å; its O has Zn at 1.99 Å (4 O), Zn at 2.01 Å (4 O), Zn at 2.04 Å (4 O)", "C_Q_MHz": {"r²SCAN": 0.138, "LAK": 0.133, "HSE06": 0.137}, "η": {"r²SCAN": 0.09, "LAK": 0.1, "HSE06": 0.09}}, {"nucleus": "¹⁷O of atom 120", "is": "a hydroxyl's O", "neighbours_(and_how_many_O_each_metal_has)": "Zn at 1.99 Å (4 O), Zn at 2.01 Å (4 O), Zn at 2.04 Å (4 O); H at 1.028 Å", "from_the_defect_Å": 1.03, "in_the_perfect_film": "Zn at 1.92 Å (4 O), Zn at 1.96 Å (4 O), Zn at 1.99 Å (4 O), Zn at 2.03 Å (4 O)", "moved_from_there_Å": 0.34, "in_the_perfect_film_in_r²SCAN": {"C_Q_MHz": -2.67, "η": 0.39}, "C_Q_MHz": {"r²SCAN": -2.77, "LAK": -3.08, "HSE06": -2.8}, "η": {"r²SCAN": 0.87, "LAK": 0.75, "HSE06": 0.89}}, {"nucleus": "⁷¹Ga of atom 16", "is": "a metal with a share of the trapped electrons", "neighbours": "O at 1.83, 1.91 and 1.97 Å; nearest metal Zn at 2.34 Å", "from_the_defect_Å": 4.07, "in_the_perfect_film": "O at 1.81, 1.81, 1.87 and 1.90 Å; nearest metal Ga at 2.95 Å", "moved_from_there_Å": 0.08, "s_electrons_gained_in_r²SCAN": 0.13, "in_the_perfect_film_in_r²SCAN": {"C_Q_MHz": 22.9, "η": 0.46}, "C_Q_MHz": {"r²SCAN": -30.0, "LAK": -31.0, "HSE06": -31.4}, "η": {"r²SCAN": 0.97, "LAK": 0.94, "HSE06": 0.94}}, {"nucleus": "⁶⁷Zn of atom 58", "is": "a metal with a share of the trapped electrons", "neighbours": "O at 1.95, 1.96 and 2.50 Å; nearest metal Ga at 2.34 Å", "from_the_defect_Å": 2.27, "in_the_perfect_film": "O at 1.88, 1.93, 1.99 and 2.07 Å; nearest metal Zn at 2.63 Å", "moved_from_there_Å": 1.0, "s_electrons_gained_in_r²SCAN": 0.12, "in_the_perfect_film_in_r²SCAN": {"C_Q_MHz": 23.9, "η": 0.24}, "C_Q_MHz": {"r²SCAN": 43.2, "LAK": 44.1, "HSE06": 44.2}, "η": {"r²SCAN": 0.47, "LAK": 0.48, "HSE06": 0.52}}], "other_atoms_within_4_Å": {"columns": "the atom (and its neighbours), its distance from the defect in Å, C_Q in MHz in the perfect film in r²SCAN, the same here in r²SCAN, LAK and HSE06, and η here in r²SCAN", "rows": ["O 109 (Zn3, was GaZn2) 1.54 4.76 2.83 2.66 2.91 0.46", "Zn 70 (4 O) 2.22 20.6 17.4 17.6 17.8 0.90", "Zn 65 (4 O) 2.38 -13.2 -10.4 -10.5 -10.9 0.86", "Zn 60 (4 O) 2.52 36.5 -13.9 -14.0 -14.5 1.00", "Zn 67 (4 O, was 3 O) 2.82 53.0 -18.1 -18.2 -18.6 0.66", "O 102 (GaZn2) 2.98 5.83 5.41 4.93 5.62 0.46", "O 114 (Ga2Zn) 3.15 5.37 5.37 4.94 5.57 0.68", "Zn 64 (4 O) 3.16 -10.4 -31.9 -32.1 -33.6 0.47", "O 89 (GaZn3) 3.17 -3.69 -4.56 -4.43 -4.72 0.63", "O 74 (GaZn2) 3.25 3.64 3.93 3.68 4.06 0.19", "O 96 (Ga2Zn) 3.25 6.13 5.90 5.50 6.09 0.30", "O 73 (GaZn2) 3.32 5.27 5.04 4.71 5.20 0.88", "Ga 12 (4 O) 3.43 24.5 19.9 20.0 20.6 0.57", "Zn 36 (4 O) 3.86 -18.5 -17.9 -18.0 -18.6 0.18", "O 121 (GaZn2) 3.92 3.21 3.25 3.12 3.31 0.49", "O 87 (Ga2Zn2) 3.96 -2.46 -1.80 -1.82 -1.85 0.68", "O 113 (Ga2Zn, was Ga3) 3.99 5.05 -4.36 -4.07 -4.56 0.36"]}, "run_times": ["r²SCAN ground state, with core levels and field gradients, in VASP, 2 runs (162 to 163 atoms): 385 to 862 s each on 16 vCPUs (Intel Xeon).", "LAK ground state, with core levels and field gradients, in VASP (163 atoms): 1,051 s on 16 vCPUs (Intel Xeon).", "HSE06 ground state, with core levels and field gradients, in VASP (163 atoms): 3,032 s on 16 vCPUs (AMD EPYC)."]}